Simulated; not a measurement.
{"material": "amorphous Ga₂Ti₂O₇ on monolayer MoSe₂", "family": "amorphous insulators on monolayer channels", "design": {"channel": "MoSe2", "host": "Ga", "guest": "Ti", "share": 0.5, "nitrogen": 0}, "what": "one periodic stack of amorphous Ga₂Ti₂O₇ and monolayer MoSe₂, with two interfaces", "formula": "Ga24Mo12Ti24H8O88Se24", "method": "A stack is periodic, with one perfect trigonal prismatic sheet of 12 formula units between the two faces of a film of the insulator. The film was melted and quenched alone by the learned potential PET-MAD, with every mass set to 25 u, and four hydrogens on each face, which extra anions balance (two H₂O in an oxide). Restraints kept it within 21 Å, the anions apart, and each hydrogen on an anion near its face. That potential, with D3's dispersion, laid the sheet on the film and set the stack's height. Then r²SCAN+rVV10 relaxed its atoms for up to about eight steps at Γ, and r²SCAN at one other k-point lined up the sheet and the film's middle by the potentials at their atoms. The insulator's edges are medians over 6 cells of the glass alone, which PET-MAD quenched and r²SCAN relaxed. They are from PBE0 with 1/ε∞ of exact exchange, in one snapshot of PET-MAD's zero-point and 300 K vibrations. The sheet is cut from the 2H crystal, as r²SCAN+rVV10 relaxes that. Its edges are the free sheet's in HSE06, each moved as spin–orbit coupling moves r²SCAN's. The code is our DFT code, but for the crystal, the spin–orbit shifts and the glass's ε∞, which are VASP's.", "check_against_measurements": {"summary": "This method failed its check, against 20 barriers for holes by photoemission on MoS₂ and WS₂ of one or more layers. A change of insulator was 1.31 eV off (root mean square), where 0.5 was allowed and predicting no change gives 1.28. The values were 1.0 eV off, and the worst, one each of TiO₂ and ZnO, 2.5 eV. Three changes of channel on silica were 0.95 eV off, against 0.57. Six conduction edges by internal photoemission were from 0.4 eV too low to 1.4 eV too high. These figures are from before hydrogen was tethered to the anions in the melt. The channel's gap, which the barrier for electrons subtracts, is unchecked, as are the density, the permittivity and the bonds.", "properties": {}}, "caveats": ["The barriers rest on the dipoles of the film's faces, which the potential and the assumed amount of hydrogen set, and the standard errors leave that out. The potential feels no long-range field, and nothing keeps a film unpolarised. So a stack's barriers are for the film's middle, between faces whose own can differ by 2 eV. An insulator that is grown on a sheet may meet it quite differently, and its screening of the sheet's gap isn't included.", "A stack has a gap if r²SCAN gives it over 0.3 eV at its one k-point. The others are averaged in, and the mean is unsound if they are the majority.", "By our own rule, a cell is partly crystallised if its cations' strongest Bragg peak is over half a perfect crystal's. Glassy ones have 0.15 to 0.4 of it, and some lie between.", "The hybrid's gaps of these glasses can miss those of real films by about 2 eV either way. Silica's is 9.9 eV against a measured 8.9 (Afanas'ev and Stesmans, 2000).", "The quick quench leaves defects in some films, such as molecules of water, or silicon with under four anions."], "this_stack": {"electron_barrier_ev": 0.706, "hole_barrier_ev": 2.857, "r2scan_gap_at_one_k_point_ev": 1.488}, "mean_of_all_stacks": {"electron_barrier_ev": 0.623, "hole_barrier_ev": 2.94, "percent_with_a_gap": 100.0}, "partly_crystallised": false, "strongest_bragg_peak_of_the_cations": 0.203, "closest_pair_across_without_hydrogen": {"atoms": "Se–O", "angstrom": 2.82}, "hydrogens_on_no_anion": 0, "oxygens_with_two_or_more_hydrogens": 0, "quench_ps": 15.0, "structure_from_learned_potential": {"lattice_angstrom": [[11.46, 0.0, 0.0], [-5.73, 9.924, 0.0], [0.0, 0.0, 24.745]], "sites_fractional": [["Mo", 0.1654, 0.6764, 0.0703], ["Se", 0.8345, 0.3454, 0.0036], ["Se", 0.8331, 0.3442, 0.1374], ["Mo", 0.3334, 0.0115, 0.0701], ["Se", 0.9995, 0.6789, 0.0041], ["Se", 0.0004, 0.6763, 0.1382], ["Mo", 0.1669, 0.178, 0.0713], ["Se", 0.8321, 0.843, 0.0079], ["Se", 0.833, 0.8439, 0.139], ["Mo", 0.3331, 0.5103, 0.0708], ["Se", 0.9992, 0.176, 0.0046], ["Se", 0.001, 0.1791, 0.1384], ["Mo", 0.5003, 0.8438, 0.0704], ["Se", 0.1663, 0.5098, 0.0037], ["Se", 0.1665, 0.5108, 0.1376], ["Mo", 0.5002, 0.3464, 0.0694], ["Se", 0.1651, 0.0102, 0.0042], ["Se", 0.169, 0.0125, 0.1382], ["Mo", 0.6647, 0.6753, 0.0721], ["Se", 0.3311, 0.3435, 0.0032], ["Se", 0.3344, 0.3451, 0.1377], ["Mo", 0.8334, 0.0121, 0.0724], ["Se", 0.5006, 0.6767, 0.0039], ["Se", 0.4983, 0.6774, 0.138], ["Mo", 0.6673, 0.1784, 0.0699], ["Se", 0.3334, 0.8438, 0.0034], ["Se", 0.3324, 0.8429, 0.1361], ["Mo", 0.8335, 0.5116, 0.0709], ["Se", 0.5, 0.1779, 0.0028], ["Se", 0.5015, 0.1818, 0.1347], ["Mo", 0.0013, 0.844, 0.0723], ["Se", 0.6681, 0.5133, 0.0035], ["Se", 0.6656, 0.5089, 0.138], ["Mo", 0.0002, 0.344, 0.0709], ["Se", 0.6682, 0.0104, 0.0037], ["Se", 0.6647, 0.0119, 0.138], ["Ti", 0.2871, 0.5035, 0.7433], ["O", 0.6064, 0.3507, 0.7833], ["O", 0.9082, 0.9001, 0.7839], ["O", 0.9846, 0.4819, 0.3933], ["O", 0.9498, 0.2526, 0.4372], ["O", 0.8279, 0.0678, 0.3379], ["O", 0.1769, 0.7506, 0.6597], ["Ti", 0.096, 0.3644, 0.4857], ["O", 0.6863, 0.6861, 0.4397], ["O", 0.8165, 0.9265, 0.6831], ["Ti", 0.5392, 0.2476, 0.6289], ["O", 0.4641, 0.5354, 0.5859], ["O", 0.6091, 0.9466, 0.3943], ["Ti", 0.7945, 0.7813, 0.7315], ["O", 0.2707, 0.7213, 0.4396], ["O", 0.9623, 0.5453, 0.5942], ["O", 0.6362, 0.4292, 0.6694], ["O", 0.2074, 0.4578, 0.4237], ["O", 0.2368, 0.9801, 0.4441], ["O", 0.8029, 0.6374, 0.3684], ["O", 0.1899, 0.5318, 0.6024], ["Ti", 0.0816, 0.4024, 0.3563], ["O", 0.2272, 0.2235, 0.4381], ["O", 0.2699, 0.1367, 0.5423], ["Ti", 0.0747, 0.5622, 0.651], ["Ti", 0.81, 0.0636, 0.4214], ["Ga", 0.8013, 0.6146, 0.444], ["O", 0.3919, 0.2404, 0.2675], ["Ti", 0.3879, 0.3642, 0.5527], ["Ga", 0.11, 0.8519, 0.6979], ["Ga", 0.6489, 0.7751, 0.4948], ["O", 0.7194, 0.1962, 0.401], ["Ga", 0.0974, 0.9936, 0.787], ["Ti", 0.5216, 0.7055, 0.8275], ["O", 0.9264, 0.515, 0.7029], ["O", 0.1909, 0.5689, 0.319], ["Ti", 0.0106, 0.0815, 0.3321], ["Ga", 0.5507, 0.1815, 0.7536], ["O", 0.9621, 0.3584, 0.7998], ["O", 0.6911, 0.3504, 0.3113], ["O", 0.5125, 0.0372, 0.7924], ["Ga", 0.411, 0.3098, 0.429], ["O", 0.4157, 0.0205, 0.3616], ["O", 0.672, 0.6783, 0.6646], ["O", 0.4799, 0.9914, 0.4901], ["Ga", 0.8522, 0.3555, 0.4457], ["Ti", 0.0946, 0.64, 0.4363], ["O", 0.9474, 0.3229, 0.6412], ["O", 0.6316, 0.0726, 0.2911], ["O", 0.9029, 0.9069, 0.8871], ["O", 0.229, 0.3676, 0.5356], ["Ti", 0.7508, 0.4587, 0.7235], ["O", 0.9878, 0.0141, 0.2642], ["O", 0.4844, 0.2016, 0.4548], ["O", 0.1087, 0.2632, 0.3358], ["Ga", 0.9886, 0.0897, 0.6799], ["Ga", 0.3771, 0.6368, 0.309], ["Ga", 0.4271, 0.9587, 0.2903], ["O", 0.9786, 0.6885, 0.4737], ["O", 0.4755, 0.4202, 0.4883], ["O", 0.8625, 0.1013, 0.8347], ["Ga", 0.3784, 0.6382, 0.5994], ["O", 0.0938, 0.7429, 0.3765], ["O", 0.2008, 0.9868, 0.6415], ["O", 0.3971, 0.3176, 0.6336], ["Ti", 0.7523, 0.2303, 0.3243], ["O", 0.4388, 0.159, 0.6952], ["O", 0.2347, 0.8551, 0.2938], ["O", 0.9467, 0.1858, 0.7298], ["O", 0.1292, 0.0181, 0.358], ["O", 0.5293, 0.3069, 0.5604], ["Ti", 0.8166, 0.8224, 0.6196], ["O", 0.9541, 0.6012, 0.2705], ["O", 0.9488, 0.7884, 0.5823], ["Ga", 0.5392, 0.9701, 0.5579], ["O", 0.7432, 0.9597, 0.4772], ["O", 0.4654, 0.6919, 0.4997], ["O", 0.7387, 0.4311, 0.4377], ["O", 0.4986, 0.4178, 0.3719], ["O", 0.7426, 0.2808, 0.7302], ["Ga", 0.5258, 0.3642, 0.3051], ["Ga", 0.2696, 0.1673, 0.6728], ["O", 0.198, 0.3597, 0.7843], ["Ti", 0.6305, 0.6333, 0.3613], ["O", 0.6596, 0.7877, 0.7794], ["O", 0.1149, 0.1235, 0.8365], ["O", 0.6886, 0.7882, 0.3246], ["O", 0.3931, 0.5339, 0.2588], ["Ti", 0.5091, 0.5188, 0.6628], ["O", 0.4688, 0.8197, 0.2933], ["Ti", 0.1139, 0.0486, 0.4371], ["O", 0.4228, 0.0433, 0.2292], ["Ga", 0.0268, 0.2258, 0.8018], ["O", 0.5305, 0.5584, 0.8467], ["O", 0.9795, 0.2623, 0.5459], ["O", 0.4418, 0.4596, 0.7344], ["O", 0.9751, 0.0079, 0.6079], ["O", 0.7598, 0.2873, 0.5131], ["O", 0.7524, 0.5484, 0.5277], ["O", 0.7124, 0.7949, 0.5641], ["O", 0.3622, 0.6429, 0.7902], ["O", 0.6974, 0.2625, 0.6218], ["O", 0.7127, 0.057, 0.5775], ["O", 0.1253, 0.483, 0.7096], ["Ga", 0.366, 0.6304, 0.4387], ["O", 0.9275, 0.3292, 0.3114], ["Ga", 0.2248, 0.9264, 0.3651], ["Ga", 0.6365, 0.3581, 0.5009], ["O", 0.4107, 0.8134, 0.5934], ["O", 0.0435, 0.4897, 0.4913], ["Ti", 0.8132, 0.2351, 0.5775], ["O", 0.1634, 0.8884, 0.7672], ["O", 0.205, 0.8835, 0.5451], ["O", 0.9284, 0.7799, 0.689], ["O", 0.6233, 0.8462, 0.8739], ["O", 0.6417, 0.5472, 0.2897], ["Ti", 0.9249, 0.3344, 0.7192], ["O", 0.1289, 0.0897, 0.7224], ["Ga", 0.109, 0.3402, 0.6019], ["Ti", 0.9233, 0.638, 0.5473], ["O", 0.0245, 0.9765, 0.5013], ["O", 0.1451, 0.2384, 0.6471], ["Ti", 0.6464, 0.9231, 0.3268], ["Ga", 0.1078, 0.679, 0.3078], ["Ga", 0.8027, 0.5447, 0.3071], ["O", 0.738, 0.598, 0.7598], ["O", 0.4456, 0.0547, 0.5894], ["Ti", 0.0909, 0.9791, 0.5664], ["Ti", 0.3384, 0.0374, 0.5086], ["O", 0.9485, 0.0246, 0.4072], ["Ga", 0.532, 0.0697, 0.4208], ["Ga", 0.5607, 0.481, 0.7896], ["O", 0.4576, 0.6374, 0.3755], ["Ti", 0.7904, 0.9247, 0.8383], ["O", 0.3933, 0.5917, 0.6722], ["Ga", 0.2925, 0.8895, 0.6111], ["H", 0.416, 0.1766, 0.2515], ["H", 0.4867, 0.5601, 0.2534], ["H", 0.3285, 0.9989, 0.2198], ["H", 0.9926, 0.9345, 0.2558], ["H", 0.8771, 0.3149, 0.8188], ["H", 0.8725, 0.8791, 0.9238], ["H", 0.5894, 0.0533, 0.8138], ["H", 0.0569, 0.07, 0.8665]]}, "structure_after_r2scan": {"lattice_angstrom": [[11.46, 0.0, 0.0], [-5.73, 9.924, 0.0], [0.0, 0.0, 24.745]], "sites_fractional": [["Mo", 0.1409, 0.6957, 0.0729], ["Se", 0.8096, 0.3642, 0.0064], ["Se", 0.8083, 0.3632, 0.1407], ["Mo", 0.3093, 0.0308, 0.0727], ["Se", 0.9749, 0.6975, 0.0061], ["Se", 0.9759, 0.6963, 0.141], ["Mo", 0.1416, 0.1962, 0.0737], ["Se", 0.8073, 0.863, 0.0093], ["Se", 0.8084, 0.8627, 0.1415], ["Mo", 0.308, 0.5301, 0.0731], ["Se", 0.9745, 0.1957, 0.0067], ["Se", 0.9762, 0.1976, 0.1415], ["Mo", 0.4762, 0.8635, 0.0734], ["Se", 0.1411, 0.5292, 0.0059], ["Se", 0.1419, 0.5303, 0.1408], ["Mo", 0.4756, 0.3648, 0.0718], ["Se", 0.1411, 0.0297, 0.0062], ["Se", 0.1443, 0.0308, 0.141], ["Mo", 0.6407, 0.6949, 0.0743], ["Se", 0.3067, 0.363, 0.0056], ["Se", 0.3094, 0.3638, 0.1398], ["Mo", 0.8083, 0.0313, 0.0747], ["Se", 0.4759, 0.6965, 0.0064], ["Se", 0.4742, 0.6959, 0.141], ["Mo", 0.6422, 0.1969, 0.0729], ["Se", 0.3093, 0.8629, 0.006], ["Se", 0.3075, 0.8617, 0.1393], ["Mo", 0.8088, 0.5307, 0.0735], ["Se", 0.4759, 0.1971, 0.0051], ["Se", 0.4766, 0.2007, 0.1384], ["Mo", 0.9767, 0.8635, 0.0743], ["Se", 0.6435, 0.5321, 0.0057], ["Se", 0.6408, 0.5279, 0.1408], ["Mo", 0.9756, 0.3632, 0.0737], ["Se", 0.6429, 0.03, 0.0063], ["Se", 0.6408, 0.0311, 0.1412], ["Ti", 0.2983, 0.5003, 0.7404], ["O", 0.6165, 0.3498, 0.7822], ["O", 0.9169, 0.8952, 0.7835], ["O", 0.9917, 0.4773, 0.3975], ["O", 0.9594, 0.2522, 0.4345], ["O", 0.8307, 0.0597, 0.3385], ["O", 0.1838, 0.7436, 0.6572], ["Ti", 0.1079, 0.3601, 0.4848], ["O", 0.6971, 0.6843, 0.4403], ["O", 0.8261, 0.9244, 0.6825], ["Ti", 0.5491, 0.2409, 0.6286], ["O", 0.4767, 0.5259, 0.5844], ["O", 0.6115, 0.9385, 0.3938], ["Ti", 0.803, 0.779, 0.7309], ["O", 0.2847, 0.7203, 0.4381], ["O", 0.9676, 0.5336, 0.5918], ["O", 0.647, 0.4279, 0.6679], ["O", 0.2209, 0.4502, 0.4225], ["O", 0.2416, 0.9712, 0.4439], ["O", 0.8105, 0.6321, 0.3683], ["O", 0.2026, 0.5281, 0.6002], ["Ti", 0.0844, 0.3872, 0.359], ["O", 0.2359, 0.2157, 0.4365], ["O", 0.2792, 0.1322, 0.542], ["Ti", 0.0858, 0.5549, 0.648], ["Ti", 0.815, 0.0584, 0.4202], ["Ga", 0.8109, 0.61, 0.4433], ["O", 0.3715, 0.2496, 0.2606], ["Ti", 0.3963, 0.3524, 0.5519], ["Ga", 0.117, 0.8436, 0.6958], ["Ga", 0.6563, 0.7702, 0.4952], ["O", 0.7238, 0.1867, 0.4005], ["Ga", 0.1052, 0.986, 0.7856], ["Ti", 0.5288, 0.7054, 0.8251], ["O", 0.9349, 0.5106, 0.7006], ["O", 0.1932, 0.5589, 0.3223], ["Ti", 0.0121, 0.0695, 0.3316], ["Ga", 0.5637, 0.1804, 0.7538], ["O", 0.9758, 0.3581, 0.7978], ["O", 0.6994, 0.3373, 0.3116], ["O", 0.5233, 0.034, 0.7917], ["Ga", 0.4196, 0.3055, 0.4252], ["O", 0.4179, 0.0082, 0.3613], ["O", 0.6818, 0.6758, 0.6635], ["O", 0.4897, 0.9914, 0.4908], ["Ga", 0.8493, 0.3459, 0.4412], ["Ti", 0.1066, 0.6351, 0.4382], ["O", 0.9608, 0.3222, 0.6398], ["O", 0.6329, 0.0586, 0.2905], ["O", 0.9016, 0.8974, 0.888], ["O", 0.2406, 0.3605, 0.5346], ["Ti", 0.7611, 0.458, 0.7221], ["O", 0.978, 0.9989, 0.2644], ["O", 0.4893, 0.1942, 0.4517], ["O", 0.1139, 0.2514, 0.3362], ["Ga", 0.9991, 0.0874, 0.6787], ["Ga", 0.3782, 0.6338, 0.3163], ["Ga", 0.4305, 0.9507, 0.2888], ["O", 0.9847, 0.6781, 0.4752], ["O", 0.4862, 0.4092, 0.4869], ["O", 0.8766, 0.1004, 0.8337], ["Ga", 0.3926, 0.6337, 0.5923], ["O", 0.0992, 0.7338, 0.3778], ["O", 0.2108, 0.9816, 0.6411], ["O", 0.4066, 0.3099, 0.6328], ["Ti", 0.7557, 0.2218, 0.3223], ["O", 0.4501, 0.1586, 0.696], ["O", 0.2386, 0.8407, 0.2936], ["O", 0.9568, 0.1833, 0.7282], ["O", 0.1313, 0.0059, 0.3582], ["O", 0.538, 0.2967, 0.5596], ["Ti", 0.8259, 0.8195, 0.6195], ["O", 0.9535, 0.5868, 0.2727], ["O", 0.9564, 0.7826, 0.5822], ["Ga", 0.5509, 0.9698, 0.5586], ["O", 0.7467, 0.9539, 0.4763], ["O", 0.4701, 0.681, 0.5038], ["O", 0.7395, 0.4258, 0.4353], ["O", 0.4975, 0.4215, 0.3693], ["O", 0.7525, 0.2792, 0.7292], ["Ga", 0.483, 0.3982, 0.2944], ["Ga", 0.2792, 0.1615, 0.6728], ["O", 0.2086, 0.3564, 0.7818], ["Ti", 0.6431, 0.6333, 0.362], ["O", 0.6681, 0.7842, 0.7775], ["O", 0.128, 0.1174, 0.8348], ["O", 0.7011, 0.7866, 0.3245], ["O", 0.3993, 0.5107, 0.2744], ["Ti", 0.519, 0.5146, 0.6609], ["O", 0.4713, 0.8077, 0.2915], ["Ti", 0.1199, 0.0416, 0.4359], ["O", 0.4232, 0.0552, 0.2359], ["Ga", 0.038, 0.2228, 0.8], ["O", 0.5388, 0.5596, 0.8449], ["O", 0.9901, 0.2585, 0.5447], ["O", 0.4535, 0.4593, 0.7331], ["O", 0.9867, 0.0026, 0.6077], ["O", 0.7733, 0.2921, 0.5113], ["O", 0.7559, 0.5434, 0.5267], ["O", 0.7207, 0.7931, 0.5641], ["O", 0.3711, 0.6418, 0.7861], ["O", 0.7103, 0.2624, 0.6214], ["O", 0.7259, 0.0608, 0.5755], ["O", 0.1346, 0.4801, 0.7078], ["Ga", 0.3726, 0.6234, 0.4413], ["O", 0.9357, 0.3218, 0.3149], ["Ga", 0.2281, 0.9149, 0.3637], ["Ga", 0.6404, 0.3559, 0.4988], ["O", 0.4223, 0.8095, 0.5918], ["O", 0.0798, 0.4973, 0.4938], ["Ti", 0.8256, 0.2389, 0.5758], ["O", 0.1706, 0.8805, 0.7651], ["O", 0.2164, 0.8804, 0.545], ["O", 0.9361, 0.7753, 0.688], ["O", 0.6287, 0.8486, 0.87], ["O", 0.6523, 0.5489, 0.2895], ["Ti", 0.935, 0.3327, 0.7179], ["O", 0.1378, 0.0862, 0.7221], ["Ga", 0.1209, 0.3355, 0.6001], ["Ti", 0.926, 0.6298, 0.5479], ["O", 0.0326, 0.9686, 0.5007], ["O", 0.1559, 0.2351, 0.6465], ["Ti", 0.6494, 0.9146, 0.3263], ["Ga", 0.1074, 0.6663, 0.3088], ["Ga", 0.798, 0.5247, 0.3081], ["O", 0.7465, 0.5959, 0.7589], ["O", 0.4584, 0.0507, 0.593], ["Ti", 0.1009, 0.9724, 0.5655], ["Ti", 0.3461, 0.0328, 0.5059], ["O", 0.9539, 0.0191, 0.4069], ["Ga", 0.5359, 0.0612, 0.4192], ["Ga", 0.5706, 0.4797, 0.7892], ["O", 0.4715, 0.6435, 0.3792], ["Ti", 0.7989, 0.9226, 0.8375], ["O", 0.4015, 0.5846, 0.6682], ["Ga", 0.3038, 0.884, 0.6106], ["H", 0.4042, 0.1855, 0.2543], ["H", 0.4221, 0.5406, 0.2371], ["H", 0.3303, 0.009, 0.224], ["H", 0.9151, 0.9084, 0.2527], ["H", 0.8952, 0.323, 0.8195], ["H", 0.8625, 0.8699, 0.9238], ["H", 0.591, 0.0496, 0.8183], ["H", 0.0763, 0.0698, 0.8669]]}, "definitions": "The barrier for holes is the channel's valence edge less the insulator's, and that for electrons is the insulator's conduction edge less the channel's. By our own rule, the glass's valence edge passes over one filled level for every 20 anions, which in oxides usually puts it 0.2 to 0.7 eV under the highest, and with nitrogen can put it further. Its conduction edge passes over up to as many empty levels that are spread over fewer than ten atoms.", "run_times": ["r²SCAN and HSE06 on the channel in our DFT code, 2 runs (3 to 12 atoms): 10 to 58 s each on 16 vCPUs (AMD EPYC).", "melt, quench and vibrations of the glass with PET-MAD, 6 runs (110 atoms): 2,395 to 4,242 s each on 4 vCPUs (AMD EPYC).", "r²SCAN relaxation of the glass in our DFT code, 6 runs (110 atoms): 220 to 949 s each on 16 vCPUs (AMD EPYC, Intel Xeon).", "levels of the glass in our DFT code, once with HSE06 and twice with dielectric-dependent PBE0, 6 runs (110 atoms): 337 to 811 s each on 16 vCPUs (AMD EPYC, Intel Xeon).", "melt and quench of the film with PET-MAD, 16 runs (144 atoms): 2,376 to 3,022 s each on 4 vCPUs (AMD EPYC).", "relaxation of the sheet on the film with PET-MAD and D3, 16 runs (180 atoms): 436 to 710 s each on 4 vCPUs (AMD EPYC).", "r²SCAN+rVV10 relaxation of the stack in our DFT code, 16 runs (180 atoms): 80 to 238 s each on 16 vCPUs (AMD EPYC, Intel Xeon)."]}